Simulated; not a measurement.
{"formula": "PbEuTe2", "space_group": "P4/mmm", "property": "electric field gradients and quadrupole couplings", "method": {"name": "r²SCAN+rVV10", "program": "dft", "known_error": "In our tests on 74 crystals, none a known magnet or with a U, 83 quadrupole couplings lay typically 10% from the measured ones, but small ones can be far off, and in four salts with nearly degenerate d orbitals Fe's Mössbauer splittings were mostly 1.6 to 3 times too large."}, "notes": ["The gradients are for atoms at rest. Vzz is the tensor's principal value of largest size. A coupling is the size of eQVzz/h, for the isotope's tabulated quadrupole moment Q (Stone, IAEA, INDC(NDS)-0833, 2021). A site's number counts its element's sites in the structure's order.", "Spin–orbit coupling is left out, which can move the gradients at and beside Pb, Eu and Te. In our tests it moved some heavy elements' by next to nothing, and Bi's in Bi₂Se₃ by over half.", "We haven't compared a gradient at Eu with measurement, so the known error doesn't cover it.", "We haven't compared a gradient at Pb with measurement, so the known error doesn't cover it.", "The gradients are those of the magnetic state, whose order, uneven filling of the orbitals or slight distortion can give a site a gradient or an asymmetry that the structure's symmetry forbids. Where it makes a site's atoms differ, the largest is given. An NQR line leaves out the hyperfine field of that order, which would split it.", "The remaining notes are on the crystal's structure and ground state.", "r²SCAN can make the volume of a compound of divalent Eu 5% too small.", "r²SCAN puts europium's filled 4f states too high, so the real gap may be much wider than r²SCAN's.", "With spin–orbit coupling a gap in r²SCAN+rVV10 is usually too narrow, so it needn't be nearer the real one than the gap without.", "r²SCAN+rVV10 can choose the wrong magnetic order, or give one to a crystal that really has none."], "values": {"sites": {"Pb": {"Vzz_1e21_V_per_m2": 1.55, "asymmetry": 0.06}, "Eu": {"Vzz_1e21_V_per_m2": 0.9, "asymmetry": 0.03, "Vzz_axis": "along c (towards a neighbouring Te)", "isotope": "151Eu", "quadrupole_coupling_size_MHz": 19.7, "highest_NQR_line_MHz": 5.91}, "Te1": {"Vzz_1e21_V_per_m2": 21.7, "asymmetry": 0.01}, "Te2": {"Vzz_1e21_V_per_m2": -23.1, "asymmetry": 0.0}}}, "structure": {"cell": {"a": 4.607, "c": 6.527}, "sites": [["Pb", "1a", 0, 0, 0], ["Eu", "1d", 0.5, 0.5, 0.5], ["Te", "1b", 0, 0, 0.5], ["Te", "1c", 0.5, 0.5, 0]], "relaxed_in": "r²SCAN+rVV10", "starting_structure": "a calculated one from the Materials Project"}, "ground_state": {"method": "r²SCAN+rVV10", "program": "dft", "energy_above_hull_meV_per_atom": 5, "magnetic_order": "antiferromagnetic"}, "run_times": {"this_property": ["r²SCAN+rVV10 single point with electric field gradients (8 atoms, 768 k-points, spin-polarised): 75 s on 16 vCPUs (Intel Xeon)."]}}